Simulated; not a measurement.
{"formula": "YPdGe", "space_group": "Imm2", "property": "Bader charges", "method": {"name": "r²SCAN, with Bader's analysis of the density", "program": "our DFT code", "known_error": "In our tests on over 100 crystals, our DFT code's and VASP's mean charges of an element differed by 0.01 e in the median, and by about 0.3 e at most, in perchlorates, where our DFT code's match a calculation with all the electrons."}, "notes": ["Sites are numbered by element in the order of the structure's list, and are given only where an element's atoms differ by 0.05 e or more.", "A Bader charge is not an oxidation state: in a salt it's usually smaller, and in an alloy it also counts how the atoms share the space.", "Our own script averages the atoms' charges, and gives any maximum of the density on a bond between two like atoms of a non-metal or metalloid to those atoms.", "Electrons between the atoms, as in an electride, count as an atom's unless the density has a maximum there."], "structure": {"cell": {"a": 4.379, "b": 21.073, "c": 7.587}, "sites": [["Y", "2a", 0, 0, 0], ["Y", "2b", 0, 0.5, 0.0838], ["Y", "4d", 0, 0.1665, 0.0839], ["Y", "4d", 0, 0.3327, 0.0083], ["Pd", "4d", 0, 0.0719, 0.3725], ["Pd", "4d", 0, 0.233, 0.7164], ["Pd", "4d", 0, 0.396, 0.3768], ["Ge", "4d", 0, 0.0944, 0.7044], ["Ge", "4d", 0, 0.2647, 0.3872], ["Ge", "4d", 0, 0.4356, 0.7038]], "relaxed_in": "r²SCAN", "starting_structure": "a calculated one from the Materials Project"}, "values": {"mean_charges_e": {"Y": 1.73, "Pd": -1.05, "Ge": -0.69}, "charges_of_unlike_sites_e": {"Ge1": -0.74, "Ge2": -0.7, "Ge3": -0.61}, "mean_basin_volumes_Å3": {"Y": 15.2, "Pd": 22.3, "Ge": 20.9}}, "ground_state": {"method": "r²SCAN", "program": "our DFT code", "energy_above_hull_meV_per_atom": 0, "magnetic_order": "none"}, "run_times": {"this_property": ["Our DFT code, r²SCAN single point with Bader charges (18 atoms, 288 k-points): 36 s on 16 vCPUs (AMD EPYC)."]}}